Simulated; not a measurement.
{"formula": "GeO2", "space_group": "P4_2/mnm", "property": "electronic permittivity and Born charges", "method": {"name": "HSE06 perturbation theory, with the ions held, on the structure from r²SCAN", "program": "dft", "known_error": "In our tests of HSE06 on 19 crystals without moments, the electronic permittivity was typically 2% from the measured one, and at worst 35% too low."}, "notes": ["The indices and the reflectance, at normal incidence, hold well below the gap and above the vibrations, and the polarisability is by Clausius and Mossotti's relation. A single permittivity is a mean over directions, and the single index and the reflectance follow from the mean electronic permittivity. The principal indices are listed lowest first, and the birefringence is their spread.", "Tensors have x along a and y in the plane of a and b, and a Born tensor is that of the atom at its site's listed position, with a row for each direction of the field.", "The structure's stability wasn't tested in HSE06.", "The remaining notes are on the crystal's structure and ground state.", "The gap in r²SCAN is typically 20 to 30% too narrow, by our tests."], "values": {"electronic_permittivity": 3.85, "refractive_index": 1.96, "principal_refractive_indices": [1.935, 1.935, 2.019], "birefringence": 0.084, "reflectance_below_the_gap": 0.106, "electronic_polarisability_Å3_per_formula_unit": 3.25, "electronic_permittivity_tensor": [[3.74, 0, 0], [0, 3.74, 0], [0, 0, 4.08]], "born_charges_e": [{"site": "Ge", "mean": 4.26, "tensor": [[4.16, 0.53, 0], [0.53, 4.16, 0], [0, 0, 4.46]]}, {"site": "O", "mean": -2.13, "tensor": [[-2.08, -0.71, 0], [-0.71, -2.08, 0], [0, 0, -2.23]]}]}, "measured": ["Measured: electronic permittivity 4.4 (along c).", "Measured: electronic permittivity 4.1 (in the basal plane).", "Measured: refractive index 2.05 (tetragonal, rutile).", "Measured: refractive index 2.016 (crystalline, 6-coordinated Ge, at 589 nm, mean over crystal directions if anisotropic).", "Measured on GeO2 (hexagonal, P3121): size of the birefringence 0.04."], "structure": {"cell": {"a": 4.411, "c": 2.87}, "sites": [["Ge", "2a", 0, 0, 0], ["O", "4f", 0.306, 0.306, 0]], "relaxed_in": "r²SCAN", "starting_structure": "a calculated one from the Materials Project"}, "ground_state": {"method": "r²SCAN", "program": "dft", "energy_above_hull_meV_per_atom": 0, "magnetic_order": "none"}, "notes_on_the_results": {"notes": ["The remaining notes are on the crystal's structure and ground state.", "The crystal's relaxation began in space group Pnnm with 6 atoms in the primitive cell, and ended within 0.03 Å of the higher symmetry of space group P4_2/mnm."]}, "run_times": {"this_property": ["HSE06 single point (6 atoms, 72 k-points): 8 s on 16 vCPUs (AMD EPYC).", "HSE06 DFPT permittivity and Born charges with their ground state (6 atoms, 72 k-points, 288-point k-mesh for the field's response in a reduced basis, 45-point k-mesh for the exact exchange in that response): 3.5 min on 16 vCPUs (AMD EPYC).", "Together these used 58 vCPU-minutes."]}}